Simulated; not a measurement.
{"formula": "Mg3Zn3Ga8", "space_group": "Immm", "property": "electric field gradients and quadrupole couplings", "method": {"name": "r²SCAN", "program": "dft", "known_error": "In our tests on 74 crystals, 83 quadrupole couplings of various elements lay typically 10% from the measured ones, and within 25% four times in five, though small ones can be far off."}, "notes": ["The gradients are for atoms at rest. Vzz is the tensor's principal value of largest size. A coupling is the size of eQVzz/h, for the isotope's tabulated quadrupole moment Q (Stone, IAEA, INDC(NDS)-0833, 2021). A site's number counts its element's sites in the structure's order."], "caution": "Some of these results are doubtful; see the notes after them.", "structure": {"cell": {"a": 4.098, "b": 9.907, "c": 12.054}, "sites": [["Mg", "2a", 0, 0, 0], ["Mg", "4i", 0, 0, 0.2982], ["Zn", "2d", 0.5, 0, 0.5], ["Zn", "4h", 0, 0.1736, 0.5], ["Ga", "8l", 0, 0.2926, 0.1448], ["Ga", "8l", 0, 0.3725, 0.3521]], "relaxed_in": "r²SCAN", "starting_structure": "a calculated one from the Alexandria database"}, "values": {"sites": {"Mg1": {"Vzz_1e21_V_per_m2": 0.79, "asymmetry": 0.22, "isotope": "25Mg", "quadrupole_coupling_size_MHz": 3.82, "highest_NQR_line_MHz": 1.14}, "Mg2": {"Vzz_1e21_V_per_m2": 0.34, "asymmetry": 0.1, "isotope": "25Mg", "quadrupole_coupling_size_MHz": 1.65, "highest_NQR_line_MHz": 0.495}, "Zn1": {"Vzz_1e21_V_per_m2": -1.1, "asymmetry": 0.06, "isotope": "67Zn", "quadrupole_coupling_size_MHz": 3.24, "highest_NQR_line_MHz": 0.971}, "Zn2": {"Vzz_1e21_V_per_m2": 1.32, "asymmetry": 0.18, "isotope": "67Zn", "quadrupole_coupling_size_MHz": 3.88, "highest_NQR_line_MHz": 1.16}, "Ga1": {"Vzz_1e21_V_per_m2": 2.53, "asymmetry": 0.19, "Vzz_axis": "at 43° to its shortest bond (to Ga)", "isotope": "69Ga", "quadrupole_coupling_size_MHz": 10.5, "highest_NQR_line_MHz": 5.27}, "Ga2": {"Vzz_1e21_V_per_m2": 1.13, "asymmetry": 0.32, "Vzz_axis": "at 86° to its shortest bond (to Ga)", "isotope": "69Ga", "quadrupole_coupling_size_MHz": 4.66, "highest_NQR_line_MHz": 2.37}}}, "ground_state": {"method": "r²SCAN", "program": "dft", "energy_above_hull_meV_per_atom": 50, "magnetic_order": "none"}, "notes_on_the_results": {"notes": ["At Ga1, a coarser mesh of k-points changes the gradient by 5%.", "At Ga2, a coarser mesh of k-points changes the gradient by 16%.", "By Löwdin's projections, Ga1's p orbital along the axis of Vzz holds 0.84 electrons, and the two across it 0.87 each on average; Ga2's p orbital along the axis of Vzz holds 0.89 electrons, and the two across it 0.86 each on average. These counts move charge from anions to cations, so they compare only between sites with like neighbours, and to about 0.03 electron. In our tests an imbalance of under 0.2 electron followed the gradient poorly.", "At Mg1, Mg2, Zn1 and Zn2, a coarser mesh of k-points may change the gradient by up to a quarter, or by 0.04 × 10²¹ V/m² where it is small."]}, "run_times": {"this_property": ["r²SCAN single point with electric field gradients, 2 runs (14 atoms): 18 s (375 k-points) and 26 s (768 k-points) on 16 vCPUs (AMD EPYC).", "r²SCAN single point (14 atoms, 375 k-points): 22 s on 16 vCPUs (AMD EPYC).", "Together these used 18 vCPU-minutes."]}}